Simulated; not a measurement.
{"series": "H_ad in monolayer MoS₂", "what_changes": "the biaxial strain", "about": "These values are gathered from the members' own records, and the series may have further members that aren't given here. A pair of members is compared in the methods that have both. The methods disagree on it if two put it in opposite orders, each by more than any stated margin, and it's otherwise too close to tell if one is within that margin. Signs are counted likewise. A percentage is null where the mean size is within the margin. Agreement between methods doesn't show that they're right.", "quantities": [{"quantity": "the neutral defect's formation energy, with every element from its own phase, in eV", "methods_and_checks": ["Plane-wave DFT, of single defects or pairs in free-standing monolayers, in cells of 72 to 252 sites at Γ, with no spin–orbit coupling. Each charge's lowest shape and spin was searched for, and charged cells are corrected to a lone defect. HSE06, r²SCAN+rVV10 and rev-vdW-DF2 are relaxed on their own lattices. The screened hybrid, whose exact exchange follows the sheet's screening, is a single point on HSE06's structure. X_Y is X on a site of Y, v a vacancy, ad an adatom and i an interstitial. The levels missed their lab check, by about 15% of the gap against 12 that were measured on substrates, and ordered those no better than chance. HSE06's type of doping was right in 24 of 26 cases. No formation energy was checked against a measurement."], "members": [{"member": "-2%", "HSE06": 1.68, "r²SCAN+rVV10": 1.63, "rev-vdW-DF2": 1.67}, {"member": "0%", "HSE06": 1.6, "r²SCAN+rVV10": 1.57, "rev-vdW-DF2": 1.63}, {"member": "+2%", "HSE06": 1.49, "r²SCAN+rVV10": 1.48, "rev-vdW-DF2": 1.56}, {"member": "+4%", "note": "A carrier spreads over the cell, so this value depends on the cell's size. In r²SCAN+rVV10 it moves by +0.21 eV from Γ to the zone's boundary.", "HSE06": 1.19, "r²SCAN+rVV10": 1.16, "rev-vdW-DF2": 1.27}], "agreement": {"margin": 0.1, "all methods": {"on_each_member's_sign": {"agree": 4, "disagree": 0}, "on_each_pair's_order": {"agree": 4, "disagree": 0, "too_close_to_tell": 2}}, "r²SCAN+rVV10 against HSE06": {"on_each_member's_sign": {"agree": 4, "disagree": 0}, "on_each_pair's_order": {"agree": 4, "disagree": 0, "too_close_to_tell": 2}, "mean_difference": -0.03, "mean_absolute_difference_as_percent_of_the_mean_size": 2.0, "mean_absolute_difference_in_changes_between_members_as_percent_of_their_mean_size": 7.6}, "rev-vdW-DF2 against HSE06": {"on_each_member's_sign": {"agree": 4, "disagree": 0}, "on_each_pair's_order": {"agree": 4, "disagree": 0, "too_close_to_tell": 2}, "mean_difference": 0.0425, "mean_absolute_difference_as_percent_of_the_mean_size": 3.2, "mean_absolute_difference_in_changes_between_members_as_percent_of_their_mean_size": 19.6}}}, {"quantity": "the (+1/0) level, in eV above the middle of each method's own gap", "methods_and_checks": ["Plane-wave DFT, of single defects or pairs in free-standing monolayers, in cells of 72 to 252 sites at Γ, with no spin–orbit coupling. Each charge's lowest shape and spin was searched for, and charged cells are corrected to a lone defect. HSE06, r²SCAN+rVV10 and rev-vdW-DF2 are relaxed on their own lattices. The screened hybrid, whose exact exchange follows the sheet's screening, is a single point on HSE06's structure. X_Y is X on a site of Y, v a vacancy, ad an adatom and i an interstitial. The levels missed their lab check, by about 15% of the gap against 12 that were measured on substrates, and ordered those no better than chance. HSE06's type of doping was right in 24 of 26 cases. No formation energy was checked against a measurement."], "members": [{"member": "-2%", "note": "HSE06's gap is 2.50 eV.", "HSE06": -0.01, "screened hybrid": -0.03, "r²SCAN+rVV10": -0.02, "rev-vdW-DF2": -0.01}, {"member": "0%", "note": "HSE06's gap is 2.22 eV.", "HSE06": 0.19, "screened hybrid": 0.16, "r²SCAN+rVV10": 0.14, "rev-vdW-DF2": 0.13}, {"member": "+2%", "note": "HSE06's gap is 1.75 eV.", "HSE06": 0.26, "screened hybrid": 0.22, "r²SCAN+rVV10": 0.19, "rev-vdW-DF2": 0.21}, {"member": "+4%", "note": "HSE06's gap is 1.29 eV. A carrier spreads over the cell, so this is a shallow, band-like level whose depth is mostly set by the cell's size, above all in the screened hybrid. In r²SCAN+rVV10 it moves by +0.21 eV from Γ to the zone's boundary.", "HSE06": 0.14, "screened hybrid": 0.16, "r²SCAN+rVV10": 0.02, "rev-vdW-DF2": 0.06}], "agreement": {"margin": 0.1, "all methods": {"on_each_member's_sign": {"agree": 2, "disagree": 0, "too_close_to_tell": 2}, "on_each_pair's_order": {"agree": 2, "disagree": 0, "too_close_to_tell": 4}}, "screened hybrid against HSE06": {"on_each_member's_sign": {"agree": 3, "disagree": 0, "too_close_to_tell": 1}, "on_each_pair's_order": {"agree": 3, "disagree": 0, "too_close_to_tell": 3}, "mean_difference": -0.0175, "mean_absolute_difference_as_percent_of_the_mean_size": 18.3, "mean_absolute_difference_in_changes_between_members_as_percent_of_their_mean_size": 22.1}, "r²SCAN+rVV10 against HSE06": {"on_each_member's_sign": {"agree": 2, "disagree": 0, "too_close_to_tell": 2}, "on_each_pair's_order": {"agree": 3, "disagree": 0, "too_close_to_tell": 3}, "mean_difference": -0.0625, "mean_absolute_difference_as_percent_of_the_mean_size": 41.7, "mean_absolute_difference_in_changes_between_members_as_percent_of_their_mean_size": 40.7}, "rev-vdW-DF2 against HSE06": {"on_each_member's_sign": {"agree": 2, "disagree": 0, "too_close_to_tell": 2}, "on_each_pair's_order": {"agree": 3, "disagree": 0, "too_close_to_tell": 3}, "mean_difference": -0.0475, "mean_absolute_difference_as_percent_of_the_mean_size": 31.7, "mean_absolute_difference_in_changes_between_members_as_percent_of_their_mean_size": 29.1}}}, {"quantity": "the (0/-1) level, in eV above the middle of each method's own gap", "methods_and_checks": ["Plane-wave DFT, of single defects or pairs in free-standing monolayers, in cells of 72 to 252 sites at Γ, with no spin–orbit coupling. Each charge's lowest shape and spin was searched for, and charged cells are corrected to a lone defect. HSE06, r²SCAN+rVV10 and rev-vdW-DF2 are relaxed on their own lattices. The screened hybrid, whose exact exchange follows the sheet's screening, is a single point on HSE06's structure. X_Y is X on a site of Y, v a vacancy, ad an adatom and i an interstitial. The levels missed their lab check, by about 15% of the gap against 12 that were measured on substrates, and ordered those no better than chance. HSE06's type of doping was right in 24 of 26 cases. No formation energy was checked against a measurement."], "members": [{"member": "-2%", "note": "HSE06's gap is 2.50 eV.", "HSE06": 0.83, "screened hybrid": 0.83, "r²SCAN+rVV10": 0.8, "rev-vdW-DF2": 0.68}, {"member": "0%", "note": "HSE06's gap is 2.22 eV.", "HSE06": 1.02, "screened hybrid": 1.01, "r²SCAN+rVV10": 0.96, "rev-vdW-DF2": 0.78}, {"member": "+2%", "note": "HSE06's gap is 1.75 eV. At the charge -1 the carrier is lower when spread over the cell in r²SCAN+rVV10, where a higher state that holds it is counted.", "HSE06": 1.08, "screened hybrid": 1.06, "r²SCAN+rVV10": 0.98, "rev-vdW-DF2": 0.83}, {"member": "+4%", "note": "No such level was found in or near the gap."}], "agreement": {"margin": 0.1, "all methods": {"on_each_member's_sign": {"agree": 3, "disagree": 0}, "on_each_pair's_order": {"agree": 1, "disagree": 0, "too_close_to_tell": 2}}, "screened hybrid against HSE06": {"on_each_member's_sign": {"agree": 3, "disagree": 0}, "on_each_pair's_order": {"agree": 2, "disagree": 0, "too_close_to_tell": 1}, "mean_difference": -0.01, "mean_absolute_difference_as_percent_of_the_mean_size": 1.0, "mean_absolute_difference_in_changes_between_members_as_percent_of_their_mean_size": 8.0}, "r²SCAN+rVV10 against HSE06": {"on_each_member's_sign": {"agree": 3, "disagree": 0}, "on_each_pair's_order": {"agree": 2, "disagree": 0, "too_close_to_tell": 1}, "mean_difference": -0.0633, "mean_absolute_difference_as_percent_of_the_mean_size": 6.5, "mean_absolute_difference_in_changes_between_members_as_percent_of_their_mean_size": 28.0}, "rev-vdW-DF2 against HSE06": {"on_each_member's_sign": {"agree": 3, "disagree": 0}, "on_each_pair's_order": {"agree": 1, "disagree": 0, "too_close_to_tell": 2}, "mean_difference": -0.213, "mean_absolute_difference_as_percent_of_the_mean_size": 21.8, "mean_absolute_difference_in_changes_between_members_as_percent_of_their_mean_size": 40.0}}}]}